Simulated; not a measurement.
{"formula": "Ti3Co2Rh", "space_group": "P4/mmm", "property": "magnetocrystalline anisotropy and orbital moments", "method": {"name": "r²SCAN with spin–orbit coupling, in the projected form, by second variation, summed by tetrahedra", "program": "dft", "known_error": "On 20 ferromagnetic metals in our tests, given their measured structures and orders, it had the measured easy direction for 16 and the anisotropy constant within a factor of two for 10, but another order can reverse its sign. r²SCAN has no unique form for spins that can tilt. On 60 random magnets with small cells, in the DFT code but with smearing, older PAW data and coarser k-meshes, the spin–orbit part in its multicollinear form, which we trust less, differed from the projected form's by a median of 21%, and had the other sign for 6. In the projected form, second variation came within 10% of self-consistent runs for 56 of the 58 of those that had both."}, "notes": ["The anisotropy field is 2K/M, the magnetic hardness is √(K/μ₀M²), and the bound on the energy product is for a coercivity as large as that field.", "The anisotropy is for 0 K, and includes the dipolar energy. We haven't tested the orbital moments against measurements.", "An element's sites are numbered as they come in the structure.", "The remaining notes are on the crystal's structure and ground state.", "r²SCAN can give a metal moments that are too large, or that the real one lacks, and can choose the wrong order."], "values": {"anisotropy_constant_MJ_per_m3": 0.076, "anisotropy_energy_meV_per_magnetic_atom": 0.02, "easy_axis": "c", "direction_is_clear_of_the_k_point_error": true, "anisotropy_field_T": 0.55, "magnetic_hardness_parameter": 0.9, "bound_on_the_energy_product_kJ_per_m3": 24, "spin_magnetisation_T": 0.34, "orbital_moments_μB": {"spins along c": {"Ti1": -0.009, "Ti2": -0.003, "Co": 0.045, "Rh": 0.0}, "spins along a": {"Ti1": -0.01, "Ti2": -0.007, "Co": 0.044, "Rh": 0.008}}}, "structure": {"cell": {"a": 3.019, "c": 9.1}, "sites": [["Ti", "1a", 0, 0, 0], ["Ti", "2g", 0, 0, 0.3238], ["Co", "2h", 0.5, 0.5, 0.1655], ["Rh", "1d", 0.5, 0.5, 0.5]], "relaxed_in": "r²SCAN", "starting_structure": "a calculated one from the Alexandria database"}, "ground_state": {"method": "r²SCAN", "program": "dft", "energy_above_hull_meV_per_atom": 0, "magnetic_order": "ferromagnetic"}, "notes_on_the_results": {"notes": ["Spin–orbit coupling is added to the collinear state by second variation. In r²SCAN the spin moments within atomic spheres are Ti1 −0.21, Ti2 −0.04, Co 1.50, Rh 0.14 μB.", "The easy axis is c. Spins at right angles to it, along a, cost 0.0196 meV per magnetic atom more, so K = 0.076 MJ/m³, to within about 0.033 from the k-points and how they are summed.", "In meV per magnetic atom, the energy along a less that along c is made of +0.0194 from spin–orbit coupling in second variation with smearing, +0.0064 from removing the smearing and −0.0062 from the dipolar fields between the atoms (without a sample's shape). Half the change in each element's spin–orbit energy is Ti +0.0005, Co −0.0011, Rh +0.0194. That splits what two elements cause together equally between them, and would add up to the first part if second order were exact.", "Orbital moments are means over a site's atoms, projected on orthogonalised (Löwdin) atomic orbitals, in second variation, and positive where parallel to the atom's spin.", "The dipolar part is summed over the spin density of the run without spin–orbit coupling. It leaves out each atom's field on itself, taking an atom to be all the points that lie nearest to it. With touching spheres as the atoms, it would be −0.0063 meV per magnetic atom, in place of −0.0062.", "In its projected form, r²SCAN sees the spin density only along the direction that is being tested, so a tilt of the spins away from that direction has no exchange field.", "The finest k-mesh has 3,456 points. The directions' energies are summed on it by tetrahedra, which have no smearing but converge more slowly with the k-mesh. The density, the spin and orbital moments and the elements' shares have a Gaussian smearing of 0.1 eV. The PAW data and the cutoff, of 561 eV, are the defaults of the DFT code."]}, "run_times": {"this_property": ["r²SCAN single point (6 atoms, 432 k-points, spin-polarised): 32 s on 4 vCPUs (Intel Xeon).", "NumPy and SciPy, dipolar sum over the spin density: 5 s on 4 vCPUs (Intel Xeon).", "r²SCAN single point with force-theorem magnetic anisotropy, continued from the converged state (6 atoms, 432 k-points, 3,456-point k-mesh for the non-self-consistent bands, spin-polarised): 3.6 min on 4 vCPUs (Intel Xeon).", "Together these used 17 vCPU-minutes."]}}